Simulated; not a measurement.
{"formula": "Cu3Ag", "space_group": "C2/m", "property": "relaxed structure and formation energy", "method": {"name": "r²SCAN", "program": "dft", "known_error": "On alloys and other crystals with few anions or none in our tests, it missed measured formation enthalpies by 0.05 eV per atom and volumes by 1.5% on average. Its competing phases and elements may have used any of our builds. Put on one zero, their energies agreed within 0.13 meV per atom in nine of ten, but about one magnetic run in fifty ended in another state."}, "notes": ["A learned potential took the relaxation's first steps, and DFT finished it. No distortion of lower symmetry was looked for, except any that an order of spins or orbitals brings, so the crystal may be unstable against one.", "The hull is built from a list of measured and predicted phases of these elements, in the same method. Most of those were relaxed by a learned potential and then loosely by DFT, which in a few left the potential's cell as it was.", "In our tests the cohesive energies of 22 transition metals missed by 0.4 eV per atom on average, and a compound carries its elements' errors in proportion.", "The states at the Fermi level are averaged over about 0.1 eV.", "A label such as Cu1 counts that element's sites, in the structure's order.", "The formation energy is relative to fcc Cu and fcc Ag."], "values": {"formation_energy_eV_per_atom": 0.092, "energy_above_hull_meV_per_atom": 92, "cohesive_energy_eV_per_atom": 3.55, "band_gap_eV": 0.0, "states_at_fermi_level_per_eV_per_atom": 0.28, "unenhanced_sommerfeld_coefficient_mJ_per_K2_per_mol_of_atoms": 0.65, "density_g_per_cm3": 9.57, "volume_Å3_per_atom": 12.95, "magnetic_order": "none", "dimensions_of_bonding": 3, "is_polar": false, "nearest_neighbours_Å": {"Cu–Cu": 2.49, "Cu–Ag": 2.6}, "neighbours": {"Cu1": "6 Ag (4 at 2.62 and 2 at 2.70 Å) and 6 Cu (2 at 2.68 and 4 at 2.73 Å) [cuboctahedron]", "Cu2": "10 Cu (2 at 2.54, 4 at 2.55 and 4 at 2.66 Å) and 2 Ag at 2.60 Å [cuboctahedron]", "Cu3": "10 Cu at 2.49 to 2.68 Å and 2 Ag at 2.65 Å [cuboctahedron]", "Cu4": "8 Cu at 2.49 to 2.73 Å and 4 Ag (1 at 2.62, 2 at 2.67 and 1 at 2.79 Å) [cuboctahedron]", "Ag": "10 Cu at 2.60 to 2.79 Å and 2 Ag at 2.76 Å [cuboctahedron]"}, "lowest_mixture_of_other_formulas": [{"formula": "Cu", "share_of_atoms": 0.75}, {"formula": "Ag", "share_of_atoms": 0.25}], "energy_above_that_mixture_meV_per_atom": 92}, "structure": {"cell": {"a": 8.293, "b": 3.735, "c": 7.467, "beta": 116.4}, "sites": [["Cu", "2a", 0, 0, 0], ["Cu", "2c", 0, 0, 0.5], ["Cu", "4i", 0.2457, 0, 0.3848], ["Cu", "4i", 0.4964, 0, 0.7309], ["Ag", "4i", 0.2534, 0, 0.8661]], "relaxed_in": "r²SCAN", "before_relaxation": {"source": "a calculated one from the Open Quantum Materials Database", "space_group": "C2/m", "cell": {"a": 8.394, "b": 3.76, "c": 7.561, "beta": 116.48}, "sites": [["Cu", "2a", 0, 0, 0], ["Cu", "2c", 0, 0, 0.5], ["Cu", "4i", 0.2468, 0, 0.3852], ["Cu", "4i", 0.4953, 0, 0.7321], ["Ag", "4i", 0.2522, 0, 0.8658]]}}, "notes_on_the_results": {"notes": ["Another structure of this formula, one from OQMD in space group P4/nmm, lies 34 meV per atom below the crystal. That structure has a formation energy of 0.058 eV per atom and 12.9 Å³ per atom, and is listed with 8 atoms in its primitive cell. On its own mesh of k-points, that structure's gap is zero in r²SCAN.", "No lower state came from starting with parallel spins."]}, "run_times": {"relaxation_and_ground_state": ["The learned potential PET-MAD, first guess at the structure, which DFT may not use (8 atoms): 10 s on 4 vCPUs (Intel Xeon).", "r²SCAN single point, 2 runs (8 atoms): 9 s (98 k-points, spin-polarised) and 9 s (375 k-points, light settings) on 4 vCPUs (AMD EPYC).", "r²SCAN single point, 3 runs (8 atoms): from 7 s (375 k-points, spin-polarised, light settings) to 12 s (882 k-points) on 16 vCPUs (AMD EPYC), summing to 27 s.", "r²SCAN relaxation, 2 runs (8 atoms): 11 s (400 k-points, 5 steps) and 22 s (882 k-points, 6 steps) on 16 vCPUs (AMD EPYC).", "r²SCAN single point with band energies (8 atoms, 480 k-points, bands at 636 k-points): 16 s on 16 vCPUs (AMD EPYC).", "Together these used 22 vCPU-minutes."]}}